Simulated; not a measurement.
{"formula": "Ba2InGaS5", "space_group": "Cmc2_1", "property": "infrared spectrum", "method": {"name": "r²SCAN+rVV10, from the harmonic vibrations at Γ and the Born charges, with the response to a field in r²SCAN", "program": "dft", "known_error": "In our tests of r²SCAN on 200 measured infrared and Raman lines of 41 crystals, half of the frequencies were within 1.6% and nine in ten within 7%, soft ones worst, but no intensity was compared with a measurement."}, "notes": ["By symmetry, the optical modes are 9A2, seen in Raman spectra alone; and 17A1 + 8B1 + 17B2, seen in both Raman and infrared spectra.", "Only a few kinds of bond are examined in naming a mode's motion, so it may also stretch others.", "The lines are at their harmonic, transverse frequencies. Stability away from Γ wasn't calculated. Intensities are areas, averaged over directions and for a mole of the formula as it's written. A relative one has the largest as 100, and is null where symmetry forbids the line. Brackets give the direction of the field that is absorbed. Only the main shares of the kinetic energy are given.", "The remaining notes are on the crystal's structure and ground state.", "The gap in r²SCAN+rVV10 is typically 20 to 30% too narrow, by our tests."], "caution": "Some of these results are doubtful; see the notes after them.", "values": {"infrared_active_lines": 42, "strongest_line_cm-1": 194, "its_intensity_km_per_mol": 492, "total_intensity_km_per_mol": 3324, "highest_polar_longitudinal_frequency_cm-1": 393, "lines": [{"frequency_cm-1": 42, "symmetry": "A1 (∥ c)", "relative_intensity": 2, "raman_active": true, "kinetic_energy": "Ba 32%, In 28%, S 27%"}, {"frequency_cm-1": 50, "symmetry": "B2 (∥ b)", "relative_intensity": 0, "raman_active": true, "kinetic_energy": "Ba 68%, In 17%"}, {"frequency_cm-1": 52, "symmetry": "A1 (∥ c)", "relative_intensity": 0, "raman_active": true, "kinetic_energy": "Ba 68%"}, {"frequency_cm-1": 58, "symmetry": "A2", "relative_intensity": null, "raman_active": true, "kinetic_energy": "In 57%, S 22%, Ga 17%"}, {"frequency_cm-1": 63, "symmetry": "A2", "relative_intensity": null, "raman_active": true, "kinetic_energy": "Ba 74%"}, {"frequency_cm-1": 65, "symmetry": "B2 (∥ b)", "relative_intensity": 17, "raman_active": true, "kinetic_energy": "S 43%, Ba 23%, Ga 23%"}, {"frequency_cm-1": 68, "symmetry": "A1 (∥ c)", "relative_intensity": 2, "raman_active": true, "kinetic_energy": "S 47%, Ga 38%"}, {"frequency_cm-1": 72, "symmetry": "B1 (∥ a)", "relative_intensity": 0, "raman_active": true, "kinetic_energy": "Ba 42%, In 40%"}, {"frequency_cm-1": 73, "symmetry": "A2", "relative_intensity": null, "raman_active": true, "kinetic_energy": "Ba 80%"}, {"frequency_cm-1": 78, "symmetry": "B2 (∥ b)", "relative_intensity": 0, "raman_active": true, "kinetic_energy": "Ga 43%, S 34%"}, {"frequency_cm-1": 79, "symmetry": "A1 (∥ c)", "relative_intensity": 3, "raman_active": true, "kinetic_energy": "Ba 68%, In 19%"}, {"frequency_cm-1": 82, "symmetry": "B2 (∥ b)", "relative_intensity": 0, "raman_active": true, "kinetic_energy": "Ba 62%, In 16%, S 16%"}, {"frequency_cm-1": 83, "symmetry": "B1 (∥ a)", "relative_intensity": 3, "raman_active": true, "kinetic_energy": "Ba 49%, Ga 25%, S 19%"}, {"frequency_cm-1": 91, "symmetry": "B1 (∥ a)", "relative_intensity": 4, "raman_active": true, "kinetic_energy": "Ba 46%, In 23%, Ga 22%"}, {"frequency_cm-1": 92, "symmetry": "A2", "relative_intensity": null, "raman_active": true, "kinetic_energy": "Ga 29%, In 27%, Ba 26%"}, {"frequency_cm-1": 93, "symmetry": "A1 (∥ c)", "relative_intensity": 9, "raman_active": true, "kinetic_energy": "S 36%, In 26%, Ba 24%"}, {"frequency_cm-1": 97, "symmetry": "B2 (∥ b)", "relative_intensity": 0, "raman_active": true, "kinetic_energy": "Ba 41%, In 39%"}, {"frequency_cm-1": 101, "symmetry": "B2 (∥ b)", "relative_intensity": 4, "raman_active": true, "kinetic_energy": "Ba 62%, In 23%"}, {"frequency_cm-1": 113, "symmetry": "A1 (∥ c)", "relative_intensity": 4, "raman_active": true, "kinetic_energy": "Ba 43%, In 33%, S 19%"}, {"frequency_cm-1": 125, "symmetry": "A1 (∥ c)", "relative_intensity": 3, "raman_active": true, "kinetic_energy": "Ba 76%"}, {"frequency_cm-1": 126, "symmetry": "A2", "relative_intensity": null, "raman_active": true, "kinetic_energy": "S 84%, Ga 16%"}, {"frequency_cm-1": 131, "symmetry": "B2 (∥ b)", "relative_intensity": 2, "raman_active": true, "kinetic_energy": "Ba 57%, S 20%"}, {"frequency_cm-1": 132, "symmetry": "B1 (∥ a)", "relative_intensity": 31, "raman_active": true, "kinetic_energy": "S 85%"}, {"frequency_cm-1": 161, "symmetry": "B2 (∥ b)", "relative_intensity": 18, "raman_active": true, "kinetic_energy": "S 59%, Ga 27%"}, {"frequency_cm-1": 163, "symmetry": "A1 (∥ c)", "relative_intensity": 0, "raman_active": true, "kinetic_energy": "S 69%, Ga 21%"}, {"frequency_cm-1": 186, "symmetry": "B1 (∥ a)", "relative_intensity": 6, "raman_active": true, "kinetic_energy": "S 97%"}, {"frequency_cm-1": 187, "symmetry": "A2", "relative_intensity": null, "raman_active": true, "kinetic_energy": "S 92%"}, {"frequency_cm-1": 187, "symmetry": "A1 (∥ c)", "relative_intensity": 5, "raman_active": true, "kinetic_energy": "S 71%, In 20%"}, {"frequency_cm-1": 192, "symmetry": "A2", "relative_intensity": null, "raman_active": true, "kinetic_energy": "S 90%"}, {"frequency_cm-1": 194, "symmetry": "B1 (∥ a)", "relative_intensity": 100, "raman_active": true, "kinetic_energy": "S 83%"}, {"frequency_cm-1": 196, "symmetry": "B2 (∥ b)", "relative_intensity": 14, "raman_active": true, "kinetic_energy": "S 84%"}, {"frequency_cm-1": 205, "symmetry": "A1 (∥ c)", "relative_intensity": 66, "raman_active": true, "kinetic_energy": "S 83%"}, {"frequency_cm-1": 217, "symmetry": "B2 (∥ b)", "relative_intensity": 60, "raman_active": true, "kinetic_energy": "S 88%"}, {"frequency_cm-1": 223, "symmetry": "B1 (∥ a)", "relative_intensity": 86, "raman_active": true, "kinetic_energy": "S 88%"}, {"frequency_cm-1": 225, "symmetry": "A2", "relative_intensity": null, "raman_active": true, "kinetic_energy": "S 87%"}, {"frequency_cm-1": 228, "symmetry": "A1 (∥ c)", "relative_intensity": 36, "raman_active": true, "kinetic_energy": "S 90%"}, {"frequency_cm-1": 232, "symmetry": "B2 (∥ b)", "relative_intensity": 38, "raman_active": true, "kinetic_energy": "S 87%"}, {"frequency_cm-1": 254, "symmetry": "A1 (∥ c)", "relative_intensity": 9, "raman_active": true, "kinetic_energy": "S 87%"}, {"frequency_cm-1": 254, "symmetry": "B2 (∥ b)", "relative_intensity": 0, "raman_active": true, "kinetic_energy": "S 90%"}, {"frequency_cm-1": 263, "symmetry": "A1 (∥ c)", "relative_intensity": 10, "raman_active": true, "kinetic_energy": "S 94%"}, {"frequency_cm-1": 269, "symmetry": "B1 (∥ a)", "relative_intensity": 41, "raman_active": true, "kinetic_energy": "S 79%, Ga 21%", "motion": "stretches Ga–S"}, {"frequency_cm-1": 270, "symmetry": "A2", "relative_intensity": null, "raman_active": true, "kinetic_energy": "S 80%, Ga 20%", "motion": "stretches Ga–S"}, {"frequency_cm-1": 285, "symmetry": "B2 (∥ b)", "relative_intensity": 2, "raman_active": true, "kinetic_energy": "S 89%"}, {"frequency_cm-1": 292, "symmetry": "B2 (∥ b)", "relative_intensity": 19, "raman_active": true, "kinetic_energy": "S 92%"}, {"frequency_cm-1": 293, "symmetry": "A1 (∥ c)", "relative_intensity": 11, "raman_active": true, "kinetic_energy": "S 81%, Ga 17%"}, {"frequency_cm-1": 297, "symmetry": "A1 (∥ c)", "relative_intensity": 4, "raman_active": true, "kinetic_energy": "S 93%"}, {"frequency_cm-1": 300, "symmetry": "B2 (∥ b)", "relative_intensity": 4, "raman_active": true, "kinetic_energy": "S 87%"}, {"frequency_cm-1": 315, "symmetry": "A1 (∥ c)", "relative_intensity": 1, "raman_active": true, "kinetic_energy": "S 79%, Ga 20%", "motion": "stretches Ga–S"}, {"frequency_cm-1": 316, "symmetry": "B2 (∥ b)", "relative_intensity": 22, "raman_active": true, "kinetic_energy": "S 77%, Ga 19%", "motion": "stretches Ga–S"}, {"frequency_cm-1": 373, "symmetry": "A1 (∥ c)", "relative_intensity": 27, "raman_active": true, "kinetic_energy": "S 69%, Ga 30%", "motion": "stretches Ga–S"}, {"frequency_cm-1": 389, "symmetry": "B2 (∥ b)", "relative_intensity": 9, "raman_active": true, "kinetic_energy": "S 67%, Ga 32%", "motion": "stretches Ga–S"}]}, "structure": {"cell": {"a": 3.963, "b": 18.193, "c": 12.611}, "sites": [["Ba", "4a", 0, 0.1166, 0], ["Ba", "4a", 0, 0.1289, 0.3721], ["In", "4a", 0, 0.215, 0.659], ["Ga", "4a", 0, 0.4383, 0.2477], ["S", "4a", 0, 0.052, 0.6467], ["S", "4a", 0, 0.2899, 0.0249], ["S", "4a", 0, 0.3157, 0.3016], ["S", "4a", 0, 0.3512, 0.6839], ["S", "4a", 0, 0.4989, 0.4009]], "relaxed_in": "r²SCAN+rVV10", "starting_structure": "a calculated one from the Alexandria database"}, "ground_state": {"method": "r²SCAN+rVV10", "program": "dft", "energy_above_hull_meV_per_atom": 29, "magnetic_order": "none"}, "notes_on_the_results": {"notes": ["The second strongest line, at 223 cm⁻¹, is 86% as strong as the strongest, so a small error could make them change places.", "The Born charges, as means over directions and each element's atoms, are 2.74 for Ba, 3.34 for In, 2.53 for Ga and −2.27 for S. A line's dipole needn't follow from the mean Born charges, since their principal values run from 2.27 to 3.31 for Ba, from 2.54 to 4.13 for In, from 1.82 to 3.09 for Ga and from −2.96 to −1.50 for S."]}, "run_times": {"this_property": ["r²SCAN+rVV10 finite-difference Γ-point phonons with their ground state (18 atoms, 40 k-points): 3.3 min on 16 vCPUs (Intel Xeon).", "r²SCAN DFPT permittivity and Born charges with their ground state (18 atoms, 40 k-points, further k-points of its own for the field's response): 46 s on 16 vCPUs (AMD EPYC).", "Together these used 65 vCPU-minutes."]}}